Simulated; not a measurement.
{"formula": "La2CuInS5", "space_group": "Cmc2_1", "property": "band gap under pressure", "method": {"name": "r²SCAN, from cells of slightly less and more volume with the shape and atoms relaxed, at 0 K", "program": "dft", "known_error": "In our tests of r²SCAN on nine mostly stiff crystals without moments, the gap's dE/d ln V was on average 1.0 eV from the measured one and its dE/dP 7 meV per GPa, though a soft crystal's error per GPa can be many times that."}, "notes": ["The remaining notes are on the crystal's structure and ground state.", "r²SCAN puts Cu's and Ag's filled d levels too high, so such a compound's gap is typically 0.6 to 1.1 eV too narrow, and can close."], "caution": "The crystal's structure or ground state is in some doubt; see the notes after the results.", "values": {"gap_slope_with_pressure_meV_per_GPa": 28.2, "gap_slope_with_log_volume_eV": -2.36, "least_direct_gap_slope_with_log_volume_eV": -2.36, "hydrostatic_bulk_modulus_GPa": 83.4}, "structure": {"cell": {"a": 3.96, "b": 16.646, "c": 11.745}, "sites": [["La", "4a", 0, 0.1114, 0], ["La", "4a", 0, 0.1233, 0.3857], ["Cu", "4a", 0, 0.4991, 0.7077], ["In", "4a", 0, 0.1922, 0.6852], ["S", "4a", 0, 0.0423, 0.6334], ["S", "4a", 0, 0.2901, 0.0308], ["S", "4a", 0, 0.3019, 0.3372], ["S", "4a", 0, 0.3532, 0.6877], ["S", "4a", 0, 0.4984, 0.4019]], "relaxed_in": "r²SCAN", "starting_structure": "a calculated one from the Alexandria database"}, "ground_state": {"method": "r²SCAN", "program": "dft", "energy_above_hull_meV_per_atom": 40, "band_gap_eV": 0.49, "magnetic_order": "none"}, "notes_on_the_results": {"notes": ["With 2% less and more volume (steps of 0.02 in ln V), and the shape and atoms relaxed, the pressure changes by +1.74 and −1.59 GPa, which is a bulk modulus of 83.4 GPa. Each 1% of volume changes a by 0.29%, b by 0.27% and c by 0.43%.", "The r²SCAN gap changes by +48 meV when squeezed and by −46 meV when stretched, so dE/d ln V is −2.36 eV and dE/dP is 28.2 meV per GPa.", "The gap stays direct, so the least direct gap has nearly the same slope.", "The remaining notes are on the crystal's structure and ground state.", "The crystal lies 40 meV per atom above another structure of this formula, one from the Materials Project in space group Pnma."]}, "run_times": {"this_property": ["r²SCAN relaxation in a fixed cell, 6 runs (18 atoms, 120 k-points): from 23 s (4 steps) to 55 s (5 steps) on 16 vCPUs, summing to 3.2 min.", "r²SCAN single point with band energies, 3 runs (18 atoms, 81 k-points, bands at 54 k-points): 14 to 17 s each on 16 vCPUs (AMD EPYC), summing to 46 s.", "Together these used 63 vCPU-minutes."]}}